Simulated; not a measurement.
{"site": "one of the stack's own Zr–O bonds", "place": "0.6 Å into the orthorhombic Hf₀.₅Zr₀.₅O₂ from interface 1, orthorhombic Hf₀.₅Zr₀.₅O₂(100) under amorphous SiO₂", "stack": "orthorhombic Hf₀.₅Zr₀.₅O₂(100) on amorphous SiO₂", "series": ["the reactions of one bond (at Zr41–O241, one of the stack's own Zr–O bonds) in a stack of orthorhombic Hf₀.₅Zr₀.₅O₂(100) on amorphous SiO₂, by the reagent", "the step X–Y + H₂O → X–OH + H–Y (X and Y are the bond's own atoms), at the bonds of one interface in a stack of orthorhombic Hf₀.₅Zr₀.₅O₂(100) on amorphous SiO₂, at interface 1, orthorhombic Hf₀.₅Zr₀.₅O₂(100) under amorphous SiO₂"], "model": "The clean cell has 261 atoms and is 11.3 × 11.3 Å in the plane. It repeats 13 Å of orthorhombic Hf₀.₅Zr₀.₅O₂ and 13 Å of amorphous SiO₂, with no vacuum. The periodic stack has 13 Å of orthorhombic Hf₀.₅Zr₀.₅O₂(100), at its own lattice, and 13 Å of amorphous SiO₂, with two abrupt interfaces and no hydrogen. The crystal's longest axis is normal to the interfaces, so it is polarised along them, and not across them. The glass was melted and quenched between the crystal's faces, with springs to keep the crystal whole, on the learned potential NEP89, and then annealed on the learned potential PET-MAD, while a restraint kept the layers from polarising along the normal. This one was chosen from 8 that r²SCAN relaxed, by their energies, gaps, built-in fields and odd coordinations. It was made with Hf, of which Zr then replaced half, in an ordered pattern. r²SCAN aged it by keeping whichever of 252 local disturbances lowered it, and relaxed its atoms and its period. It is one model of many possible local structures.", "method": "Plane-wave PAW DFT in our DFT code, with waves that fade out about a cutoff of 510 eV and end at 561, the one k-point (¼, ¼, ¼) and 0.01 eV of Gaussian smearing. A model of springs sketched routes for this step, with its possible partners and the sides from which they meet. A learned potential followed those, and proposed 4 routes. The meta-GGA r²SCAN took a single point at each one's top, and relaxed the ends of the lowest 2, with all atoms free in a fixed lattice. It ran a climbing-image nudged elastic band of five inner images on 2 of them, and the one with about the lowest top is given, with a preference for the named bonds and for low ends. The screened hybrid HSE06 then relaxed that route's ends and band again. The values in the double range-separated hybrid HISS are single points on HSE06's structures. The values in r²SCAN+rVV10 and the GGA RPBE are single points on r²SCAN's structures. The periodic images of each stage's fitted dipole are removed by this study's own model of layered dielectrics. Every functional's start, top and end were solved with a search for lower electronic states. This is one step at one site of one model, and another mechanism can be lower. The energies have no vibrations, tunnelling or temperature.", "known_errors": "Against 10 measured activation energies of H₂'s reaction with dangling bonds and of the H's loss, with zero-point terms, HSE06 was 0.35 eV off on average (16% of their size). That missed our marks, but beat predicting no change between like cases. The others' mean misses were: HISS 0.36 eV (17%), r²SCAN 0.39 eV (18%). At the Si and Ge of a channel, its barriers counted from H₂ in the gas were on average 0.33 eV too low (21%), and its energies to free an H atom 0.48 eV too high (18%). Some of the measured barriers count from H₂ dissolved in the oxide, which could move that first error by 0.1 eV (6%) either way. Those are all in Si, SiGe, SiC or SiO₂, and no other material's, passivant's or step's energy was checked. In 162 cases drawn at random, a wider search from another seed found a top over 0.1 eV lower in r²SCAN for 11, by up to 1.05 eV (65% of its barrier). In 124 cases, VASP's r²SCAN barrier on the same structures differed by 0.01 eV on average (0.9%).", "conventions": "The reaction energy is the end's less the start's. Each is this route's own local minimum, with the reactants or the products side by side, and their lowest form can lie well under it. Atoms keep their numbers in the clean stack, but for added ones and the site's own H, which follow those, and z runs across the layers. Each near atom is given in one periodic image, so a bond may cross the cell's edge. An IAO charge is an atom's charge in our DFT code's intrinsic atomic orbitals.", "bonds_in_HSE06": {"broken": ["O262–H264"], "formed": ["O241–H264"]}, "reverse_barrier_eV": {"HSE06": 0.68, "HISS": 0.78, "r²SCAN": 0.65, "r²SCAN+rVV10": 0.65, "RPBE": 0.56}, "eV over the neutral site alone and H₂O in the gas": {"start": {"HSE06": 0.21, "HISS": 0.03, "r²SCAN": -0.05, "r²SCAN+rVV10": -0.31, "RPBE": 1.07}, "top": {"r²SCAN+rVV10": -0.02}, "end": {"HSE06": -0.19, "HISS": -0.44, "r²SCAN": -0.42, "r²SCAN+rVV10": -0.66, "RPBE": 0.75}}, "agreement_of_the_functionals": {"spread_of_the_barrier": "0.08 eV, or 30% of HSE06's barrier", "all_give_the_reaction_energy_one_sign": true}, "paths": {"HSE06": {"distance_along_it_angstrom": [0.0, 1.06, 1.85, 2.9, 3.15, 4.02, 4.9], "uncorrected_energy_eV": [0.0, 0.27, -0.08, -0.31, -0.31, -0.32, -0.4], "lengths_angstrom": {"Zr41–O241": [3.44, 3.48, 3.67, 3.97, 3.99, 3.79, 3.69], "Zr41–O262": [2.36, 2.25, 2.16, 2.16, 2.15, 2.13, 2.12], "O241–H264": [2.17, 1.24, 0.98, 0.96, 0.96, 0.96, 0.96], "O262–H264": [0.96, 1.14, 1.71, 2.13, 2.34, 2.92, 3.2]}}, "r²SCAN": {"distance_along_it_angstrom": [0.0, 0.57, 1.12, 1.99, 2.88, 3.64, 4.58], "uncorrected_energy_eV": [0.0, 0.09, 0.28, -0.06, -0.24, -0.27, -0.37], "lengths_angstrom": {"Zr41–O241": [3.42, 3.45, 3.49, 3.7, 3.94, 3.78, 3.68], "Zr41–O262": [2.37, 2.33, 2.25, 2.17, 2.16, 2.14, 2.13], "O241–H264": [2.17, 1.75, 1.24, 0.98, 0.96, 0.96, 0.97], "O262–H264": [0.97, 0.98, 1.15, 1.76, 2.26, 2.81, 3.22]}}}, "hydrogen's_vibrations_in_r²SCAN": {"moving_atoms_with_all_others_held": ["H264"], "harmonic_modes_per_cm": {"start": [630, 1064, 3624], "top": [306, 1412, 1618], "end": [376, 912, 3619]}, "note": "The top's unstable mode needs atoms that are held here, so it isn't among these, and the top's zero-point term keeps a mode too many.", "zero_point_energy_to_add_eV": {"barrier": {"H": -0.123, "D": -0.087}, "reverse_barrier": {"H": -0.097, "D": -0.069}, "reaction_energy": {"H": -0.025, "D": -0.018}}}, "electrons_in_HSE06": {"gap of orthorhombic Hf₀.₅Zr₀.₅O₂, eV": 5.57, "start": {"iao_charges": {"O262": -0.71, "H263": 0.38, "H264": 0.42, "Zr41": 1.61, "O241": -0.85}}, "top": {"iao_charges": {"O262": -0.74, "H263": 0.39, "H264": 0.38, "Zr41": 1.61, "O241": -0.88}}, "end": {"iao_charges": {"O262": -0.75, "H263": 0.39, "H264": 0.41, "Zr41": 1.62, "O241": -0.81}}}, "ends_in_HSE06": {"start": [{"atom": "O262", "bonds_angstrom": {"H264": 0.964, "H263": 1.061, "Zr41": 2.362, "Hf48": 2.479}, "bond_angles_degrees": [92.9, 96.3, 101.8, 107.5, 123.8, 124.5]}, {"atom": "H263", "bonds_angstrom": {"O262": 1.061}}, {"atom": "H264", "bonds_angstrom": {"O262": 0.964}}, {"atom": "Zr41", "bonds_angstrom": {"O214": 2.068, "O92": 2.077, "O107": 2.092, "O121": 2.1, "O120": 2.117, "O190": 2.193, "O262": 2.362}}, {"atom": "O241", "bonds_angstrom": {"Si165": 1.605, "Hf48": 1.991}, "bond_angles_degrees": [150.9]}], "end": [{"atom": "O262", "bonds_angstrom": {"H263": 0.977, "Hf48": 2.106, "Zr41": 2.121}, "bond_angles_degrees": [104.5, 107.7, 124.6]}, {"atom": "H263", "bonds_angstrom": {"O262": 0.977}}, {"atom": "H264", "bonds_angstrom": {"O241": 0.963}}, {"atom": "Zr41", "bonds_angstrom": {"O214": 2.076, "O121": 2.111, "O262": 2.121, "O107": 2.127, "O120": 2.127, "O92": 2.127, "O190": 2.209}}, {"atom": "O241", "bonds_angstrom": {"H264": 0.963, "Si165": 1.647, "Hf48": 2.483}, "bond_angles_degrees": [104.6, 120.7, 134.6]}]}, "near_atoms_in_HSE06_angstrom": {"start": {"H264": [0.54, -0.46], "O262": [0.67, -0.65, -0.71], "O241": [-1.0, 1.05, 0.01], "H263": [0.72, -1.7, -0.82], "Si165": [0.0, 2.2, 0.51], "Hf48": [-1.67, -0.19, -1.4], "O190": [1.03, 2.38, -0.77], "O197": [-1.58, -2.03, -0.54], "O213": [0.88, 1.83, 1.82], "Zr41": [1.56, 0.88, -2.28], "O145": [-3.29, -0.19, -0.16], "O107": [0.31, -3.2], "O243": [0.83, -3.07, -1.14], "O214": [3.3, 0.65, -1.18], "O254": [3.32, -0.74, 1.13], "O121": [1.9, -1.1, -2.9], "O239": [-0.86, 3.55, 0.93], "O118": [-1.3, -2.02, -3.09], "O147": [-1.18, 3.42, -1.57], "O240": [-2.63, -0.19, 2.89], "O128": [-2.85, 1.0, -2.58], "O120": [0.88, 2.57, -3.35], "Zr42": [-0.85, -3.86, -1.91], "Hf46": [2.51, -2.94, -2.21], "Si154": [-4.54, 0.1, 0.76], "O92": [2.84, 1.03, -3.91], "O237": [-4.69, 1.53, 1.49], "O127": [3.8, 3.15, -2.68]}, "top, those over 0.1 Å from the start": {"H264": [0.0, 0.0, 0.0], "O262": [0.57, -0.56, -0.82], "O241": [-0.88, 0.84, 0.22], "H263": [0.66, -1.55, -0.74], "Si165": [0.03, 2.14, 0.59], "Hf48": [-1.67, -0.31, -1.54], "O213": [0.96, 1.89, 1.88], "O145": [-3.26, -0.16, -0.26], "O239": [-0.94, 3.42, 0.97], "O147": [-1.2, 3.31, -1.53]}, "end, those over 0.1 Å from the start": {"H264": [-1.8, 0.92, 0.97], "O262": [0.4, -0.41, -0.94], "O241": [-1.1, 1.11, 0.33], "H263": [0.59, -1.35, -0.77], "Si165": [0.05, 2.24, 0.65], "Hf48": [-1.61, -0.38, -1.59], "O190": [0.94, 2.3, -0.71], "O213": [0.96, 1.92, 1.93], "O145": [-3.19, -0.16, -0.18], "O107": [-0.22, 0.3, -3.35]}}, "other_routes_in_r²SCAN": ["Its top lies 0.22 eV under the given one's, and in it Si169–O242 also breaks and Si169–O262 also forms."], "run_times": ["r²SCAN relaxation in our DFT code (261 atoms): 148 s on 16 vCPUs (AMD EPYC).", "r²SCAN single point with a search for lower states in our DFT code, 4 runs (261 to 264 atoms): 239 to 580 s each on 16 vCPUs (AMD EPYC, Intel Xeon).", "sketches of the reaction's routes from a model of springs: 4 s on 2 vCPUs (AMD EPYC).", "searches for saddles and their ends with a learned potential, and not DFT (264 atoms): 99 s on one shared H100.", "r²SCAN single point in our DFT code, 4 runs (264 atoms): 81 to 221 s each on 16 vCPUs (Intel Xeon).", "r²SCAN relaxation of a reaction's end in our DFT code, 4 runs (264 atoms): 326 to 1,071 s each on 16 vCPUs (AMD EPYC, AMD EPYC 9755, Intel Xeon).", "r²SCAN elastic band in our DFT code, 2 runs (264 atoms): 1,198 to 1,330 s each on 16 vCPUs (AMD EPYC, Intel Xeon).", "HSE06 relaxation in our DFT code (261 atoms): 552 s on 16 vCPUs (AMD EPYC).", "HSE06 single point with a search for lower states in our DFT code (261 atoms): 51 s on one H200.", "HSE06 relaxation of a reaction's end in our DFT code, 2 runs (264 atoms): 610 to 1,317 s each on 16 vCPUs (Intel Xeon).", "HSE06 elastic band in our DFT code (264 atoms): 13,495 s on 32 vCPUs (Intel Xeon).", "HSE06 single point with a search for lower states in our DFT code, 3 runs (264 atoms): 56 to 57 s each on one H100.", "HISS single point with a search for lower states in our DFT code, 4 runs (261 to 264 atoms): 72 to 76 s each on one H100.", "RPBE single point with a search for lower states in our DFT code, 4 runs (261 to 264 atoms): 141 to 368 s each on 16 vCPUs (AMD EPYC, Intel Xeon).", "r²SCAN+rVV10 single point with a search for lower states in our DFT code, 4 runs (261 to 264 atoms): 326 to 604 s each on 16 vCPUs (Intel Xeon).", "r²SCAN displacements of hydrogen in our DFT code, 3 runs (264 atoms): 217 to 221 s each on 16 vCPUs (AMD EPYC)."]}